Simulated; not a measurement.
{"subject": "BAs with C on 1.56% of the As sites (5.7×10²⁰ cm⁻³)", "series": ["Dopants on 1.56% of the As sites of BAs (5.7×10²⁰ cm⁻³)", "C on As in BAs"], "host": {"name": "BAs", "space_group": "F-43m", "conventional_vectors_ang": {"a": [4.784, 0.0, 0.0], "b": [0.0, 4.784, 0.0], "c": [0.0, 0.0, 4.784]}, "about": "Its lattice was relaxed beforehand in our DFT code, with r²SCAN.", "conduction_edge_at": "0.80 of the way from Γ to X", "valence_edge_at": "Γ"}, "cell": {"about": "One neutral dopant in a periodic cell with the undoped lattice, so the dopants form an ordered array, all of them substitutional, with no pairs, clusters or compensating defects. It doesn't show whether so much can be dissolved, or how much of it would be active in a real sample. In particular, one neutral dopant can't form a negative DX centre by taking another's electron.", "formula": "B64As63C", "nearest_dopants_apart_ang": 13.5, "vectors_ang": [[0.0, 9.569, 9.569], [9.569, 0.0, 9.569], [9.569, 9.569, 0.0]]}, "structure": {"method": "r²SCAN in VASP 6.6.1 (our patched build), on a k-mesh of 3×3×3, through Γ, with our own optimiser. PBEsol first relaxed 6 starts with no symmetry in a cell of 64 atoms: the dopant on its site, with its neighbours moved out or in, with a bond broken in either of two ways, and shaken. r²SCAN then relaxed the lowest few there, each with the symmetry that it nearly had, and the best once more with no symmetry and a bond stretched. The lowest, and up to three others that might be lower at this concentration, were then relaxed in this cell. A form with less symmetry is taken only if it's lower by about 0.03 eV. In r²SCAN, a dopant whose valence differs from the replaced atom's began with a moment, and unless one is given lost it, or was lower without it. A hybrid's own relaxation, which wasn't run, might trap a carrier that this leaves free.", "site": "As site, beside 4 B", "point_group": "-43m", "keeps_the_site's_symmetry": true, "dopant's_move_ang": 0.0, "bonds_ang": ["B 1.729", "B 1.729", "B 1.729", "B 1.729"], "the_replaced_atom's_bonds_ang": ["B 2.072", "B 2.072", "B 2.072", "B 2.072"], "atoms_near_the_dopant_ang": ["C 0.000 0.000 0.000", "B 0.998 0.998 -0.998", "B -0.998 -0.998 -0.998", "B 0.998 -0.998 0.998", "B -0.998 0.998 0.998", "As 2.341 2.341 0.006", "As -2.341 -2.341 0.006", "As 2.341 0.006 2.341", "As -0.006 -2.341 2.341", "As -2.341 0.006 -2.341", "As -0.006 2.341 -2.341", "As 0.006 2.341 2.341", "As -2.341 -0.006 2.341", "As -2.341 2.341 -0.006", "As 0.006 -2.341 -2.341", "As 2.341 -0.006 -2.341", "As 2.341 -2.341 -0.006", "B 1.201 -1.201 -3.581", "B 3.581 -1.201 -1.201", "B 1.201 -3.581 -1.201", "B 3.581 1.201 1.201", "B -1.201 -3.581 1.201", "B -1.201 1.201 -3.581", "B 1.201 3.581 1.201", "B -3.581 -1.201 1.201", "B -1.201 -1.201 3.581", "B 1.201 1.201 3.581", "B -1.201 3.581 -1.201", "B -3.581 1.201 -1.201"]}, "lattice_strain": {"method": "r²SCAN in VASP 6.6.1 (our patched build): the doped cell's stress, less the undoped cell's and corrected for the plane waves' cutoff and the forces left on its atoms, over the host's stiffness. This is the strain that would free the cell, to first order, averaged over the dopant's orientations. It includes the free carriers' own effect. The bands below are at the undoped lattice, and the gap's further change is the undoped host's under this strain, in r²SCAN.", "known_error": "Against measured lattices, for 17 dopants in Si, Ge, diamond, GaAs, GaSb and two oxides, the median error in the strain over the dopants' density was 0.25 Å³, or 9%, with every sign right, which passed our check. In those oxides, Nb's in SrTiO₃ was 1% too large, and Sn's in In₂O₃ 37% too small. It has no layered host.", "mean_linear_strain_percent": -0.316, "linear_strain_over_the_dopants'_density_ang3": -5.54, "gap's_further_change_eV": -0.01}, "bands": {"method": "Each method is a self-consistent run in VASP 6.6.1 (our patched build) on the structure above, with a Gaussian smearing of 0.08 eV and no spin–orbit coupling. Our own script unfolds its orbitals by projecting them on the host's Bloch states. A doped cell's band edge is where most of the weight of the host's edge state has gone, so the dopant's own states may lie in the gap beyond it. Where the dopant splits degenerate states, an edge or valley is the mean of those that fold onto one k-point of the cell. Changes are from the same cell with no dopant, and an edge's own shift is against the mean potential at the cores of the host's atoms beyond the dopant's neighbours. A share on an atom is that of the weight within all the atoms' spheres. Carriers count as free where over half of their orbital (or 35%, if that gives a whole number of them) lies on the host's few states nearest the edge, or nearly all on its nearest dozen, and the edge itself holds some. Two filled orbitals that share one such state evenly count as one. The plane waves reach 430 eV, with the PAW files As_GW, B_GW and C_GW. The undoped host's Fermi surface for that many carriers comes from fine k-meshes of its primitive cell, in the same method, at 0 K, and gives the rigid bands' values. The unfolded band's shift and slope at 4 pairs of k-points then give the values with the dopant, and those with the same carriers in a uniform background in its place. Those points lie away from the array's Bragg planes, on HSE06's surface for the nearest of 0.5, 1, 2 or 3 carriers in the cell. An ordered array also slows an orbital just by mixing in the host's states that it folds nearby, as a random alloy wouldn't. So the slope is divided by that which the same mixture of up to 14 of the nearest would have in the rigid bands. The Fermi level and the edges keep the array's repulsion between those states, except among nearly level ones, whose mean is taken. The optical mass is ne²/ε₀ωp², with ωp unscreened, so a measured plasma edge lies lower by about √ε∞. It has no enhancement by phonons. None of these functionals has the carriers' dynamical screening, which narrows a real doped crystal's gap, and only the hybrid has part of their exchange. The array folds host states near the valence edge onto each other, and the dopant's self-consistent potential mixes them. The scattering potential is the root-mean-square matrix element between those that first become nearly level, about 0.35 eV from the edge and 0.57 Å⁻¹ apart, times the cell's volume. Where a second band is nearly level at the same wavevector, the mean includes the element with it too, which may be zero by symmetry. In the Born approximation the rate of scattering between them goes as its square. It isn't a mobility, and says nothing of scattering between other states. It's left out where the dopant mixes them strongly with further levels.", "known_error": "The masses missed our check against measured plasma energies: for 10 pairs of host and dopant, HSE06's median error was 32%, and the meta-GGAs' 19 to 34%. In HSE06, Mo in In₂O₃ got no mass, and counts as a miss. P in Ge was within 1%, Sn in In₂O₃ about 10% too light, C in GaAs 45% too heavy, and Nb in SrTiO₃ 65% too light. Two labs' masses for Al in ZnO themselves differ by a factor of 1.8. The rise of the absorption edge, or of the Fermi level over the valence edge, missed our check: for 10 donors in oxides and GaN, HSE06's was always above the measured one, by a median of 0.24 eV, or 82%, and the meta-GGAs' by 0.23 to 0.29 eV. It had the right order in 39 of the 41 pairs of one lab's samples that differ by over 0.05 eV. The gap's narrowing by carriers missed our check: for Si in β-Ga₂O₃ and Zn in GaAs, HSE06 gave only about 12% of that inferred from measurements, and the meta-GGAs about 5%. In our tests on F in ZnO and Al in Si, a cutoff of 620 eV with finer grids moved the meta-GGAs' change of gap, Fermi level and mass by at most 1%. For Al in 54 atoms of Si, a finer k-mesh moved HSE06's by 3%, 1% and under 1%. The array's shape matters. For 147 dopants in two shapes of cell, scaled to one concentration, r²SCAN's change of gap differed by a median of 0.012 eV (28% of it), and for one in ten by over 0.04 eV, or more than its own size. Between two shapes of cell, for 120 donors and acceptors in r²SCAN, the dopant's effect on the Fermi level differed by a median of 0.006 eV (2% of its depth), and for one in ten by over 0.04 eV (9%). Its effect on the mass differed by under 4% of the mass for nine in ten.", "HSE06, a screened hybrid": {"k_mesh": "2×2×2, through Γ", "spin": "It was run without spin.", "outcome": "Each dopant gives 1 free hole to the host's valence band, or 5.7×10²⁰ cm⁻³.", "undoped_gap_eV": 1.826, "gap_change_eV": -0.029, "conduction_edge": {"shift_eV": 0.039, "weight_kept_percent": 99, "on_the_dopant_percent": 0.1}, "valence_edge": {"shift_eV": 0.068, "weight_kept_percent": 98, "on_the_dopant_percent": 1.0}, "free_holes": {"with_the_dopant": {"fermi_level_below_the_valence_edge_eV": 0.248, "fermi_level_below_the_conduction_edge_eV": 2.045, "optical_mass_in_electron_masses": 0.33, "unscreened_plasma_energy_eV": 1.55}, "undoped_in_a_uniform_background": {"gap_change_eV": -0.012, "fermi_level_below_the_valence_edge_eV": 0.253, "optical_mass_in_electron_masses": 0.325, "unscreened_plasma_energy_eV": 1.55}, "undoped_with_rigid_bands": {"fermi_level_below_the_valence_edge_eV": 0.248, "optical_mass_in_electron_masses": 0.328, "unscreened_plasma_energy_eV": 1.55, "states_at_the_fermi_level_per_eV_cm3": 3.6e+21}}, "band_at_the_fermi_surface": {"slope_over_the_undoped_band's": 1.0, "at_each_pair_of_k_points": [1.0, 0.99, 0.99, 0.99], "with_only_the_seven_nearest_put_down_to_the_array": 0.99, "with_the_array's_own_slowing": 0.99, "weight_kept_percent": 98, "on_the_dopant_percent": 1.0, "mostly_in_its_shell": "p", "on_the_replaced_atom_when_undoped_percent": 0.9}, "scattering_potential_for_holes_eV_ang3": 15.0}, "r²SCAN, a meta-GGA": {"k_mesh": "6×6×6, through Γ", "spin": "It was run without spin.", "outcome": "Each dopant gives 1 free hole to the host's valence band, or 5.7×10²⁰ cm⁻³.", "undoped_gap_eV": 1.368, "gap_change_eV": -0.007, "conduction_edge": {"shift_eV": 0.036, "weight_kept_percent": 99, "on_the_dopant_percent": 0.1}, "valence_edge": {"shift_eV": 0.042, "weight_kept_percent": 98, "on_the_dopant_percent": 1.1}, "free_holes": {"with_the_dopant": {"fermi_level_below_the_valence_edge_eV": 0.247, "fermi_level_below_the_conduction_edge_eV": 1.609, "optical_mass_in_electron_masses": 0.325, "unscreened_plasma_energy_eV": 1.56}, "undoped_in_a_uniform_background": {"gap_change_eV": 0.009, "fermi_level_below_the_valence_edge_eV": 0.252, "optical_mass_in_electron_masses": 0.321, "unscreened_plasma_energy_eV": 1.57}, "undoped_with_rigid_bands": {"fermi_level_below_the_valence_edge_eV": 0.252, "optical_mass_in_electron_masses": 0.321, "unscreened_plasma_energy_eV": 1.57, "states_at_the_fermi_level_per_eV_cm3": 3.5e+21}, "rigid_bands'_change_with_spin_orbit_coupling": {"fermi_level's_depth_eV": 0.062, "optical_mass_percent": 15}}, "band_at_the_fermi_surface": {"slope_over_the_undoped_band's": 0.99, "at_each_pair_of_k_points": [0.98, 0.99, 0.99, 0.99], "with_only_the_seven_nearest_put_down_to_the_array": 0.99, "with_the_array's_own_slowing": 0.98, "weight_kept_percent": 98, "on_the_dopant_percent": 1.1, "mostly_in_its_shell": "p", "on_the_replaced_atom_when_undoped_percent": 0.9}, "scattering_potential_for_holes_eV_ang3": 15.0}, "TASK, a meta-GGA made for band gaps": {"k_mesh": "6×6×6, through Γ", "spin": "It was run without spin.", "outcome": "Each dopant gives 1 free hole to the host's valence band, or 5.7×10²⁰ cm⁻³.", "undoped_gap_eV": 1.579, "gap_change_eV": -0.005, "conduction_edge": {"shift_eV": 0.034, "weight_kept_percent": 99, "on_the_dopant_percent": 0.1}, "valence_edge": {"shift_eV": 0.038, "weight_kept_percent": 99, "on_the_dopant_percent": 1.1}, "free_holes": {"with_the_dopant": {"fermi_level_below_the_valence_edge_eV": 0.279, "fermi_level_below_the_conduction_edge_eV": 1.854, "optical_mass_in_electron_masses": 0.29, "unscreened_plasma_energy_eV": 1.65}, "undoped_in_a_uniform_background": {"gap_change_eV": 0.01, "fermi_level_below_the_valence_edge_eV": 0.285, "optical_mass_in_electron_masses": 0.286, "unscreened_plasma_energy_eV": 1.66}, "undoped_with_rigid_bands": {"fermi_level_below_the_valence_edge_eV": 0.285, "optical_mass_in_electron_masses": 0.286, "unscreened_plasma_energy_eV": 1.66, "states_at_the_fermi_level_per_eV_cm3": 3.1e+21}}, "band_at_the_fermi_surface": {"slope_over_the_undoped_band's": 0.99, "at_each_pair_of_k_points": [0.99, 0.99, 0.99, 0.99], "with_only_the_seven_nearest_put_down_to_the_array": 0.99, "with_the_array's_own_slowing": 0.98, "weight_kept_percent": 98, "on_the_dopant_percent": 1.1, "mostly_in_its_shell": "p", "on_the_replaced_atom_when_undoped_percent": 0.9}, "scattering_potential_for_holes_eV_ang3": 15.0}, "LAK, a meta-GGA made for gaps and bonding": {"k_mesh": "6×6×6, through Γ", "spin": "It was run without spin.", "outcome": "Each dopant gives 1 free hole to the host's valence band, or 5.7×10²⁰ cm⁻³.", "undoped_gap_eV": 1.719, "gap_change_eV": -0.011, "conduction_edge": {"shift_eV": 0.038, "weight_kept_percent": 99, "on_the_dopant_percent": 0.1}, "valence_edge": {"shift_eV": 0.049, "weight_kept_percent": 98, "on_the_dopant_percent": 1.1}, "free_holes": {"with_the_dopant": {"fermi_level_below_the_valence_edge_eV": 0.244, "fermi_level_below_the_conduction_edge_eV": 1.952, "optical_mass_in_electron_masses": 0.336, "unscreened_plasma_energy_eV": 1.53}, "undoped_in_a_uniform_background": {"gap_change_eV": 0.009, "fermi_level_below_the_valence_edge_eV": 0.249, "optical_mass_in_electron_masses": 0.332, "unscreened_plasma_energy_eV": 1.54}, "undoped_with_rigid_bands": {"fermi_level_below_the_valence_edge_eV": 0.249, "optical_mass_in_electron_masses": 0.331, "unscreened_plasma_energy_eV": 1.54, "states_at_the_fermi_level_per_eV_cm3": 3.6e+21}}, "band_at_the_fermi_surface": {"slope_over_the_undoped_band's": 0.99, "at_each_pair_of_k_points": [0.98, 0.99, 0.99, 0.99], "with_only_the_seven_nearest_put_down_to_the_array": 0.99, "with_the_array's_own_slowing": 0.98, "weight_kept_percent": 98, "on_the_dopant_percent": 1.1, "mostly_in_its_shell": "p", "on_the_replaced_atom_when_undoped_percent": 0.8}, "scattering_potential_for_holes_eV_ang3": 16.0}, "agreement": "The methods agree on the number of free carriers. At the undoped lattice the gap narrows in HSE06 and LAK, and changes by no more than 0.01 eV in r²SCAN and TASK. Against the rigid bands', the optical mass changes by no more than 8% in HSE06, r²SCAN, TASK and LAK."}, "run_times": ["PBEsol relaxation of a doped cell in VASP, 6 runs (64 atoms): 306 to 511 s each on 8 vCPUs (AMD EPYC, Intel Xeon).", "r²SCAN relaxation of a doped cell in VASP (64 atoms): 401 s on 16 vCPUs (AMD EPYC).", "r²SCAN relaxation of a doped cell in VASP, 2 runs (64 to 128 atoms): 651 to 895 s each on 32 vCPUs (AMD EPYC).", "r²SCAN bands of the doped cell in VASP (128 atoms): 2,063 s on 32 vCPUs (AMD EPYC).", "r²SCAN stress of the doped cell in VASP (128 atoms): 2,205 s on 32 vCPUs (Intel Xeon).", "r²SCAN stress of the undoped cell in VASP (128 atoms): 2,376 s on 32 vCPUs (Intel Xeon).", "r²SCAN bands of the undoped cell in VASP (128 atoms): 1,924 s on 32 vCPUs (Intel Xeon).", "r²SCAN bands of the undoped cell with carriers in a uniform background in VASP (128 atoms): 1,593 s on 32 vCPUs (Intel Xeon).", "TASK bands of the doped cell in VASP (128 atoms): 1,597 s on 32 vCPUs (AMD EPYC).", "TASK bands of the undoped cell in VASP (128 atoms): 1,691 s on 32 vCPUs (AMD EPYC).", "TASK bands of the undoped cell with carriers in a uniform background in VASP (128 atoms): 1,454 s on 32 vCPUs (AMD EPYC).", "LAK bands of the doped cell in VASP (128 atoms): 1,318 s on 32 vCPUs (Intel Xeon).", "LAK bands of the undoped cell in VASP (128 atoms): 1,614 s on 32 vCPUs (AMD EPYC).", "LAK bands of the undoped cell with carriers in a uniform background in VASP (128 atoms): 1,329 s on 32 vCPUs (Intel Xeon).", "HSE06 bands of the doped cell in VASP (128 atoms): 10,593 s on 32 vCPUs (Intel Xeon).", "HSE06 bands of the undoped cell in VASP (128 atoms): 9,877 s on 32 vCPUs (Intel Xeon).", "HSE06 bands of the undoped cell with carriers in a uniform background in VASP (128 atoms): 13,278 s on 32 vCPUs (AMD EPYC)."]}